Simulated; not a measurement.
{"formula": "CrNiRu3", "space_group": "P2_1/m", "property": "relaxed structure and formation energy", "method": {"name": "r²SCAN", "program": "dft", "known_error": "On magnetic metals in our tests, it missed measured formation enthalpies by 0.08 eV per atom and volumes by 2% on average. Its competing phases and elements may have used any of our builds. Put on one zero, their energies agreed within 0.13 meV per atom in nine of ten, but about one magnetic run in fifty ended in another state."}, "notes": ["A learned potential took the relaxation's first steps, and DFT finished it. No distortion of lower symmetry was looked for, except any that an order of spins or orbitals brings, so the crystal may be unstable against one.", "The hull is built from a list of measured and predicted phases of these elements, in the same method. Most of those were relaxed by a learned potential and then loosely by DFT, which in a few left the potential's cell as it was.", "In our tests the cohesive energies of 22 transition metals missed by 0.4 eV per atom on average, and a compound carries its elements' errors in proportion.", "The states at the Fermi level are averaged over about 0.1 eV.", "A label such as Ru1 counts that element's sites, in the structure's order.", "The formation energy is relative to antiferromagnetic bcc Cr, ferromagnetic fcc Ni and hcp Ru.", "Our list of phases has no other structure of this formula, so none was compared.", "r²SCAN puts the magnetic metals Cr, Fe and Co too low in energy beside many of their compounds, so one that has been made can seem unstable, most of all where that element is among its competing phases. In our tests, the formation energies of CoSb, Co₂P, Zr₂Co, HfCo₂, FeGe, FeSi and Cr₃Si lay about 0.1 to 0.2 eV per atom above measured ones, but those of Pt's alloys with Cr or Fe (CrPt₃, FePt, FePt₃ and Fe₃Pt) lay about as far below.", "r²SCAN can give a metal moments that are too large, or that the real one lacks, and can choose the wrong order."], "values": {"formation_energy_eV_per_atom": 0.072, "energy_above_hull_meV_per_atom": 72, "cohesive_energy_eV_per_atom": 5.33, "band_gap_eV": 0.0, "states_at_fermi_level_per_eV_per_atom": 0.68, "unenhanced_sommerfeld_coefficient_mJ_per_K2_per_mol_of_atoms": 1.6, "density_g_per_cm3": 10.75, "volume_Å3_per_atom": 12.78, "magnetic_order": "ferrimagnetic", "kind_of_order_is_decided_in_this_method": true, "net_moment_μB_per_formula_unit": 0.59, "dimensions_of_bonding": 3, "is_polar": false, "nearest_neighbours_Å": {"Ni–Ru": 2.54, "Ru–Ru": 2.57, "Cr–Ru": 2.58}, "neighbours": {"Cr": "10 Ru at 2.58 to 2.69 Å and 2 Ni at 2.64 and 2.72 Å [anticuboctahedron]", "Ni": "8 Ru at 2.54 to 2.71 Å, 2 Ni at 2.55 Å and 2 Cr at 2.64 and 2.72 Å [anticuboctahedron]", "Ru1": "3 Ni (1 at 2.54 and 2 at 2.57 Å), 6 Ru at 2.57 to 2.72 Å and 3 Cr (2 at 2.59 and 1 at 2.69 Å) [anticuboctahedron]", "Ru2": "4 Cr (1 at 2.58, 2 at 2.61 and 1 at 2.68 Å), 7 Ru at 2.59 to 2.72 Å and 1 Ni at 2.63 Å [anticuboctahedron]", "Ru3": "5 Ru (1 at 2.57, 2 at 2.63 and 2 at 2.68 Å), 4 Ni (1 at 2.58, 2 at 2.59 and 1 at 2.71 Å) and 3 Cr (2 at 2.62 and 1 at 2.66 Å) [anticuboctahedron]"}, "shortest_distances_of_other_pairs_Å": {"Cr–Cr": 3.66}, "lowest_mixture_of_other_formulas": [{"formula": "Ru", "share_of_atoms": 0.6}, {"formula": "Cr", "share_of_atoms": 0.2}, {"formula": "Ni", "share_of_atoms": 0.2}], "energy_above_that_mixture_meV_per_atom": 72}, "structure": {"cell": {"a": 4.618, "b": 4.194, "c": 6.986, "beta": 109.15}, "sites": [["Cr", "2e", 0.0614, 0.25, 0.302], ["Ni", "2e", 0.4685, 0.25, 0.0948], ["Ru", "2e", 0.2752, 0.25, 0.7101], ["Ru", "2e", 0.6677, 0.25, 0.493], ["Ru", "2e", 0.8562, 0.25, 0.8993]], "relaxed_in": "r²SCAN", "before_relaxation": {"source": "a calculated one from the Alexandria database", "space_group": "P2_1/m", "cell": {"a": 4.643, "b": 4.199, "c": 7.012, "beta": 109.17}, "sites": [["Cr", "2e", 0.0649, 0.25, 0.3025], ["Ni", "2e", 0.4676, 0.25, 0.0962], ["Ru", "2e", 0.2686, 0.25, 0.7083], ["Ru", "2e", 0.6696, 0.25, 0.4936], ["Ru", "2e", 0.8566, 0.25, 0.8987]]}}, "run_times": {"relaxation_and_ground_state": ["The learned potential PET-OMat, first guess at the structure, which DFT may not use (10 atoms): 7 s on 4 vCPUs (AMD EPYC).", "r²SCAN single point (10 atoms, 72 k-points, spin-polarised): 52 s on 4 vCPUs (Intel Xeon).", "r²SCAN single point (10 atoms, 280 k-points, spin-polarised, light settings): 35 s on 16 vCPUs (AMD EPYC).", "r²SCAN relaxation, 3 runs (spin-polarised, 6 steps): from 21 s (10 atoms, 288 k-points) to 2.0 min (40 atoms, 90 k-points) on 16 vCPUs (AMD EPYC), summing to 3.2 min.", "r²SCAN single point (10 atoms, 280 k-points, light settings): 27 s on 4 vCPUs (Intel Xeon).", "r²SCAN single point, 22 runs (spin-polarised): from 9 s (10 atoms, 280 k-points, light settings) to 79 s (40 atoms, 72 k-points, light settings) on 16 vCPUs, summing to 8.4 min.", "r²SCAN single point with band energies (10 atoms, 720 k-points, bands at 456 k-points, spin-polarised): 49 s on 16 vCPUs (AMD EPYC).", "Together these used 3.6 vCPU-hours."]}}